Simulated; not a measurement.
{"material": "Ti₂Pd on Ge(001)", "family": "metallic compounds on silicon and germanium", "design": {"semiconductor": "Ge", "face": "(001)", "contact": "Ti2Pd"}, "name": "Ti₂Pd on Ge(001)", "semiconductor": "Ge", "semiconductor_face": "(001)", "contact": "Ti2Pd", "contact_structure": "relaxed from COD 1522585", "contact_space_group": "I4/mmm", "spin": "none, so any magnetic order is left out", "terminating_element": null, "segregated_element": null, "method": "Periodic cells of alternating semiconductor and contact, each with two interfaces and its own orientation of the contact, which takes the strain. The learned potential PET-MAD chose each cell's endings and arrangement. Our DFT code then relaxed all but the semiconductor's middle in r²SCAN (PAW, 480 eV). A barrier joins r²SCAN's Fermi level to the bulk's HSE06 band edges through the electrostatic potential in that middle, with spin–orbit coupling in the valence edge. It and the interface energy are means of the cell's two interfaces. The interface energy is against the bulk semiconductor and the strained contact, whose strain energy is the learned potential's, at the chemical potentials given, which are in the middle of any range that is left free, and against the pure element for any added atoms. That with no reservoir has each cell at the potentials that favour it least, of those that the two crystals allow. A relaxation has settled once its forces are under 0.12 eV/Å and the next step promises under 0.03 eV, or once they are under 0.35 eV/Å and two steps have gained under 0.03 eV.", "check_against_measurements": {"summary": "This method failed its comparison with measurements on such contacts. Against published barriers of 12 compound contacts on Si and Ge, half of them sputtered nitrides and most with one reading, it was 0.30 eV off (root mean square). The difference between two contacts was 0.36 eV off, which is worse than the 0.26 eV of predicting none, and had the right sign in only 7 of 18 pairs that differ by 0.2 eV or more. Three of the nitrides, including the worst miss, had an amorphous layer at the interface, which the calculation lacks, but it fails without them too. SiGe and interface energies are unchecked. So these values are this method's, and aren't known to be a real contact's.", "properties": {}}, "known_limit": "In the comparison with measurements, six of the seven contacts on Ge whose electron barriers were calculated under 0.35 eV measure 0.49 to 0.60 eV. So a low calculated electron barrier on Ge, or a high one for holes, is probably not a real contact's.", "notes": ["every interface is clean and at 0 K; the search lets the outer 3 to 4 Å of each crystal mix, which for a reactive metal can take up most or all of the contact, as that may be only 11 Å thick", "the search is short and can miss the lowest arrangement, and the barriers have no image lowering or band bending", "the k-mesh is shifted to leave out the zone's centre, so states at a band's very edge aren't sampled; a negative barrier means that the Fermi level lies in the band, and its size is rough", "VASP supplied the band edges' small steps from the k-mesh to the true extrema, and the spin–orbit shift"], "caution": "Some of these results are doubtful; see the notes after them.", "electron_barrier_eV": 0.45, "hole_barrier_eV": 0.2, "hse06_band_gap_eV": 0.65, "interface_energy_J_per_m2": 0.16, "interface_energy_with_no_reservoir_J_per_m2": 0.37, "values_are": "means over the cells", "cells_without_a_result": 0, "barrier_standard_error_eV": 0.07, "barrier_standard_error_is": "from the 0.14 eV by which such a contact's cells usually scatter", "chemical_potentials_against_the_elements_eV": {"Ge": 0.0, "Ti": -0.35, "Pd": -0.7}, "cells": [{"contact_face": "(001)", "contact_strains_percent": [2.3, 2.3], "area_angstrom2": 80.5, "formula": "Ge77Pd16Ti45", "electron_barrier_eV": 0.47, "hole_barrier_eV": 0.19, "interface_energy_J_per_m2": 0.12, "rough_electron_barriers_at_the_semiconductors_upper_and_lower_faces_from_the_field_in_its_middle_eV": [0.56, 0.37], "depth_of_the_deepest_atom_whose_bonding_differs_from_the_bulks_angstrom": 4.3, "k_mesh": [4, 4, 1], "largest_force_eV_per_angstrom": 0.072, "relaxation_settled": true, "thickest_mixed_layer_angstrom": 2.7, "contact_atoms": 61, "contact_atoms_over_3.6_angstrom_from_the_semiconductors": 25, "structure_from_the_learned_potential": {"lattice_angstrom": [[4.013, 8.027, 0.0], [-8.027, 4.013, 0.0], [-0.764, 2.566, 33.087]], "species": ["Pd", "Pd", "Pd", "Pd", "Pd", "Pd", "Pd", "Pd", "Ti", "Ti", "Ti", "Ti", "Ti", "Ti", "Ti", "Ti", "Ge", "Ge", "Ge", "Ti", "Ge", "Ti", "Ge", "Ge", "Ti", "Ti", "Ti", "Ti", "Ge", "Ti", "Ge", "Ge", "Ge", "Ge", "Ge", "Ge", "Ge", "Ge", "Ge", "Ge", "Ge", "Ge", "Ge", "Ge", "Ge", "Ge", "Ge", "Ge", "Ge", "Ge", "Ge", "Ge", "Ge", "Ge", "Ge", "Ge", "Ge", "Ge", "Ge", "Ge", "Ge", "Ge", "Ge", "Ge", "Ge", "Ge", "Ge", "Ge", "Ge", "Ge", "Ge", "Ge", "Ge", "Ge", "Ge", "Ge", "Ge", "Ge", "Ge", "Ge", "Ge", "Ge", "Ge", "Ge", "Ge", "Ge", "Ge", "Ge", "Ge", "Ge", "Ge", "Ge", "Ge", "Ti", "Ge", "Ge", "Ge", "Ge", "Ti", "Ti", "Ti", "Ti", "Ti", "Ge", "Ge", "Ge", "Ti", "Ti", "Ti", "Ti", "Ti", "Ti", "Ti", "Ti", "Pd", "Pd", "Pd", "Pd", "Pd", "Pd", "Pd", "Pd", "Ti", "Ti", "Ti", "Ti", "Ti", "Ti", "Ti", "Ti", "Ti", "Ti", "Ti", "Ti", "Ti", "Ti", "Ti", "Ti"], "cartesian_positions_angstrom": [[2.038, 7.727, -15.185], [-4.949, 8.908, -15.168], [-3.869, 5.988, -15.181], [-0.997, 6.996, -15.189], [0.148, 3.816, -15.119], [-2.034, 9.85, -15.077], [-6.75, 5.043, -15.05], [-2.669, 3.138, -15.184], [0.342, 9.193, -13.958], [-4.595, 4.019, -13.552], [-3.989, 11.11, -13.694], [0.959, 5.762, -13.548], [-3.206, 7.842, -13.347], [-1.922, 4.851, -13.153], [-5.945, 7.026, -13.1], [-0.693, 1.865, -13.052], [-0.813, 7.417, -12.634], [-3.072, 2.561, -11.953], [-6.593, 4.445, -12.122], [-1.775, 9.9, -12.039], [-4.909, 9.499, -12.017], [1.632, 7.914, -11.778], [0.049, 4.009, -11.638], [-3.892, 6.072, -11.542], [-1.318, 6.089, -10.608], [-6.477, 6.185, -10.364], [-4.402, 3.92, -10.223], [-4.084, 11.49, -10.289], [-1.196, 1.892, -10.09], [-3.95, 8.219, -10.044], [1.531, 5.953, -9.88], [-2.062, 10.056, -9.477], [-1.845, 4.075, -8.915], [2.005, 8.082, -8.505], [-1.865, 7.736, -8.546], [-6.156, 4.456, -8.393], [-6.041, 7.878, -8.462], [-3.916, 4.021, -7.268], [-0.077, 4.02, -7.134], [-3.947, 7.996, -7.096], [0.019, 8.062, -7.052], [3.968, 8.025, -6.998], [-0.0, 10.108, -5.709], [-4.0, 5.973, -5.719], [-4.0, 9.995, -5.662], [-0.022, 2.049, -5.653], [0.006, 6.015, -5.681], [2.007, 6.02, -4.257], [-2.007, 2.007, -4.257], [-2.007, 6.02, -4.257], [-2.007, 10.033, -4.257], [-6.02, 6.02, -4.257], [2.007, 8.027, -2.838], [-2.007, 4.013, -2.838], [-2.007, 8.027, -2.838], [-6.02, 4.013, -2.838], [-6.02, 8.027, -2.838], [-4.013, 8.027, -1.419], [0.0, 0.0, -1.419], [0.0, 4.013, -1.419], [0.0, 8.027, -1.419], [-4.013, 4.013, -1.419], [-4.013, 10.033, 0.0], [0.0, 2.007, 0.0], [0.0, 6.02, 0.0], [0.0, 10.033, 0.0], [-4.013, 6.02, 0.0], [-2.007, 6.02, 1.419], [-2.007, 10.033, 1.419], [-6.02, 6.02, 1.419], [2.007, 6.02, 1.419], [-2.007, 2.007, 1.419], [-2.007, 8.027, 2.838], [-6.02, 4.013, 2.838], [-6.02, 8.027, 2.838], [2.007, 8.027, 2.838], [-2.007, 4.013, 2.838], [0.0, 4.013, 4.257], [0.0, 8.027, 4.257], [-4.013, 4.013, 4.257], [-4.013, 8.027, 4.257], [0.0, 0.0, 4.257], [-0.07, 5.995, 5.627], [0.017, 10.058, 5.795], [-4.01, 6.016, 5.679], [-4.024, 10.02, 5.693], [-0.037, 2.044, 5.685], [-2.019, 5.578, 7.072], [-6.046, 6.134, 7.094], [1.926, 5.838, 7.062], [-1.743, 2.861, 7.309], [-2.426, 9.794, 7.599], [1.984, 8.067, 8.042], [0.095, 9.855, 8.395], [0.45, 3.513, 8.741], [-6.435, 4.167, 8.576], [-0.794, 7.267, 8.81], [-4.344, 8.456, 8.8], [-1.802, 4.612, 9.572], [-4.26, 10.846, 9.654], [-5.47, 6.382, 9.8], [1.334, 5.659, 9.81], [-0.814, 1.469, 9.849], [-4.381, 3.794, 10.017], [-2.817, 7.162, 10.407], [0.777, 8.361, 10.525], [-1.656, 9.508, 11.041], [0.312, 3.497, 11.375], [-6.657, 4.438, 11.409], [-4.717, 8.556, 11.541], [-2.657, 2.582, 11.588], [-0.647, 6.424, 11.613], [-3.747, 5.388, 11.873], [2.597, 7.422, 11.948], [-3.38, 10.363, 13.006], [-4.718, 3.304, 13.164], [-5.791, 6.543, 13.065], [-2.571, 7.591, 13.119], [-0.6, 1.643, 13.101], [1.257, 5.348, 13.13], [0.196, 8.558, 13.151], [-1.563, 4.431, 13.217], [-2.66, 2.444, 14.733], [2.327, 7.482, 14.676], [-6.68, 4.478, 14.62], [-1.658, 9.476, 14.763], [-0.659, 6.454, 14.724], [0.374, 3.452, 14.778], [-4.656, 8.487, 14.654], [-3.634, 5.475, 14.735], [-4.703, 3.506, 16.333], [0.311, 8.424, 16.38], [-0.627, 1.442, 16.373], [-3.695, 10.524, 16.352], [-2.627, 7.545, 16.392], [-1.642, 4.378, 16.504], [1.382, 5.484, 16.39], [-5.635, 6.434, 16.426]]}, "structure_relaxed_in_r2scan": {"lattice_angstrom": [[4.013, 8.027, 0.0], [-8.027, 4.013, 0.0], [-0.783, 2.61, 33.076]], "species": ["Pd", "Pd", "Pd", "Pd", "Pd", "Pd", "Pd", "Pd", "Ti", "Ti", "Ti", "Ti", "Ti", "Ti", "Ti", "Ti", "Ge", "Ge", "Ge", "Ti", "Ge", "Ti", "Ge", "Ge", "Ti", "Ti", "Ti", "Ti", "Ge", "Ti", "Ge", "Ge", "Ge", "Ge", "Ge", "Ge", "Ge", "Ge", "Ge", "Ge", "Ge", "Ge", "Ge", "Ge", "Ge", "Ge", "Ge", "Ge", "Ge", "Ge", "Ge", "Ge", "Ge", "Ge", "Ge", "Ge", "Ge", "Ge", "Ge", "Ge", "Ge", "Ge", "Ge", "Ge", "Ge", "Ge", "Ge", "Ge", "Ge", "Ge", "Ge", "Ge", "Ge", "Ge", "Ge", "Ge", "Ge", "Ge", "Ge", "Ge", "Ge", "Ge", "Ge", "Ge", "Ge", "Ge", "Ge", "Ge", "Ge", "Ge", "Ge", "Ge", "Ge", "Ti", "Ge", "Ge", "Ge", "Ge", "Ti", "Ti", "Ti", "Ti", "Ti", "Ge", "Ge", "Ge", "Ti", "Ti", "Ti", "Ti", "Ti", "Ti", "Ti", "Ti", "Pd", "Pd", "Pd", "Pd", "Pd", "Pd", "Pd", "Pd", "Ti", "Ti", "Ti", "Ti", "Ti", "Ti", "Ti", "Ti", "Ti", "Ti", "Ti", "Ti", "Ti", "Ti", "Ti", "Ti"], "cartesian_positions_angstrom": [[1.989, 7.616, -15.206], [-4.934, 8.844, -15.145], [-3.859, 5.972, -15.172], [-0.966, 6.914, -15.187], [0.171, 3.82, -15.164], [-2.08, 9.768, -15.1], [-6.772, 5.076, -14.992], [-2.65, 3.238, -15.075], [0.36, 9.186, -14.044], [-4.654, 3.998, -13.558], [-4.001, 11.09, -13.728], [0.968, 5.682, -13.532], [-3.206, 7.758, -13.309], [-1.93, 4.87, -13.041], [-5.959, 7.05, -13.024], [-0.708, 1.922, -13.076], [-0.789, 7.384, -12.663], [-3.107, 2.518, -11.995], [-6.65, 4.434, -12.108], [-1.806, 9.873, -12.098], [-4.879, 9.478, -12.01], [1.683, 7.92, -11.879], [0.052, 4.021, -11.542], [-3.931, 6.027, -11.464], [-1.386, 6.139, -10.582], [-6.46, 6.178, -10.368], [-4.333, 3.813, -10.201], [-4.1, 11.479, -10.249], [-1.215, 1.884, -10.093], [-3.954, 8.22, -10.005], [1.52, 5.978, -9.87], [-2.043, 10.001, -9.515], [-1.84, 4.08, -8.901], [1.991, 8.045, -8.491], [-1.902, 7.706, -8.486], [-6.15, 4.495, -8.423], [-6.053, 7.868, -8.458], [-3.934, 4.018, -7.254], [-0.076, 4.015, -7.113], [-3.98, 7.999, -7.068], [0.014, 8.063, -7.031], [3.981, 8.001, -7.008], [-0.004, 10.109, -5.699], [-4.007, 5.967, -5.713], [-4.003, 9.993, -5.655], [-0.021, 2.03, -5.66], [0.008, 6.011, -5.671], [2.007, 6.02, -4.257], [-2.007, 2.007, -4.257], [-2.007, 6.02, -4.257], [-2.007, 10.033, -4.257], [-6.02, 6.02, -4.257], [2.007, 8.027, -2.838], [-2.007, 4.013, -2.838], [-2.007, 8.027, -2.838], [-6.02, 4.013, -2.838], [-6.02, 8.027, -2.838], [-4.013, 8.027, -1.419], [0.0, 0.0, -1.419], [0.0, 4.013, -1.419], [0.0, 8.027, -1.419], [-4.013, 4.013, -1.419], [-4.013, 10.033, 0.0], [0.0, 2.007, 0.0], [0.0, 6.02, 0.0], [0.0, 10.033, 0.0], [-4.013, 6.02, 0.0], [-2.007, 6.02, 1.419], [-2.007, 10.033, 1.419], [-6.02, 6.02, 1.419], [2.007, 6.02, 1.419], [-2.007, 2.007, 1.419], [-2.007, 8.027, 2.838], [-6.02, 4.013, 2.838], [-6.02, 8.027, 2.838], [2.007, 8.027, 2.838], [-2.007, 4.013, 2.838], [0.0, 4.013, 4.257], [0.0, 8.027, 4.257], [-4.013, 4.013, 4.257], [-4.013, 8.027, 4.257], [0.0, 0.0, 4.257], [-0.058, 5.994, 5.629], [-0.007, 10.038, 5.791], [-3.973, 6.026, 5.682], [-3.994, 10.024, 5.697], [-0.021, 2.053, 5.685], [-1.99, 5.584, 7.089], [-6.018, 6.189, 7.07], [1.954, 5.836, 7.058], [-1.719, 2.874, 7.33], [-2.406, 9.881, 7.645], [1.975, 8.085, 7.97], [0.144, 9.864, 8.381], [0.449, 3.588, 8.701], [-6.551, 4.279, 8.562], [-0.777, 7.245, 8.828], [-4.359, 8.413, 8.728], [-1.875, 4.588, 9.584], [-4.325, 10.85, 9.566], [-5.523, 6.39, 9.845], [1.334, 5.659, 9.855], [-0.844, 1.494, 9.801], [-4.444, 3.796, 9.964], [-2.859, 7.13, 10.388], [0.764, 8.388, 10.521], [-1.719, 9.53, 10.815], [0.302, 3.52, 11.347], [-6.683, 4.413, 11.358], [-4.709, 8.585, 11.486], [-2.704, 2.607, 11.546], [-0.668, 6.442, 11.573], [-3.791, 5.367, 11.874], [2.606, 7.441, 11.938], [-3.399, 10.33, 12.976], [-4.753, 3.286, 13.132], [-5.83, 6.558, 13.057], [-2.618, 7.525, 13.106], [-0.641, 1.68, 13.041], [1.251, 5.375, 13.096], [0.2, 8.537, 13.139], [-1.564, 4.463, 13.117], [-2.667, 2.465, 14.711], [2.317, 7.474, 14.664], [-6.718, 4.487, 14.605], [-1.69, 9.474, 14.729], [-0.678, 6.434, 14.728], [0.338, 3.468, 14.777], [-4.708, 8.473, 14.659], [-3.683, 5.477, 14.718], [-4.73, 3.505, 16.298], [0.306, 8.434, 16.316], [-0.656, 1.448, 16.358], [-3.7, 10.512, 16.343], [-2.663, 7.531, 16.343], [-1.71, 4.391, 16.537], [1.352, 5.481, 16.381], [-5.694, 6.412, 16.436]]}}, {"contact_face": "(101)", "contact_strains_percent": [4.5, -4.5], "area_angstrom2": 48.3, "formula": "Ge50Pd12Ti29", "electron_barrier_eV": 0.37, "hole_barrier_eV": 0.29, "interface_energy_J_per_m2": 0.04, "depth_of_the_deepest_atom_whose_bonding_differs_from_the_bulks_angstrom": 4.2, "k_mesh": [6, 4, 1], "largest_force_eV_per_angstrom": 0.113, "relaxation_settled": true, "thickest_mixed_layer_angstrom": 3.6, "contact_atoms": 41, "contact_atoms_over_3.6_angstrom_from_the_semiconductors": 18, "structure_from_the_learned_potential": {"lattice_angstrom": [[4.013, 4.013, 0.0], [-8.027, 4.013, 0.0], [3.893, -1.789, 36.369]], "species": ["Ti", "Ti", "Ti", "Ti", "Ti", "Ti", "Pd", "Pd", "Pd", "Ti", "Ti", "Ti", "Ge", "Ge", "Ti", "Ge", "Ge", "Ge", "Ge", "Ge", "Ge", "Ge", "Ge", "Ge", "Ge", "Ge", "Ge", "Ge", "Ge", "Ge", "Ge", "Ge", "Ge", "Ge", "Ge", "Ge", "Ge", "Ge", "Ge", "Ge", "Ge", "Ge", "Ge", "Ge", "Ge", "Ge", "Ge", "Ge", "Ge", "Ge", "Ge", "Ge", "Ge", "Ge", "Ge", "Ge", "Ge", "Ge", "Ti", "Ge", "Ti", "Ge", "Ti", "Ti", "Ti", "Ge", "Ge", "Ti", "Ti", "Ge", "Pd", "Pd", "Pd", "Ti", "Ti", "Ti", "Ti", "Ti", "Ti", "Pd", "Pd", "Pd", "Ti", "Ti", "Ti", "Ti", "Ti", "Ti", "Pd", "Pd", "Pd"], "cartesian_positions_angstrom": [[-1.75, 6.56, -13.906], [0.923, 1.214, -13.917], [-0.375, 3.881, -13.87], [-4.218, 6.917, -12.761], [-2.85, 4.227, -12.754], [-1.506, 1.578, -12.704], [-5.499, 4.358, -12.05], [-0.121, 5.834, -12.003], [1.216, 2.942, -11.966], [-2.454, 6.154, -10.742], [-0.932, 3.703, -10.705], [0.244, 0.717, -10.568], [-5.0, 6.168, -10.224], [-2.322, 1.632, -10.14], [-3.83, 3.759, -9.924], [2.052, 3.766, -8.566], [-6.122, 3.475, -8.476], [-1.959, 4.881, -8.444], [-3.996, 4.002, -7.156], [0.006, 4.028, -7.168], [3.987, 4.024, -7.054], [-4.047, 6.0, -5.682], [-0.015, 2.04, -5.685], [0.054, 6.021, -5.696], [-2.007, 2.007, -4.257], [-2.007, 6.02, -4.257], [-6.02, 6.02, -4.257], [-2.007, 4.013, -2.838], [-6.02, 4.013, -2.838], [2.007, 4.013, -2.838], [0.0, 0.0, -1.419], [0.0, 4.013, -1.419], [-4.013, 4.013, -1.419], [0.0, 2.007, 0.0], [0.0, 6.02, 0.0], [-4.013, 6.02, 0.0], [-2.007, 6.02, 1.419], [2.007, 2.007, 1.419], [-2.007, 2.007, 1.419], [-6.02, 4.013, 2.838], [2.007, 4.013, 2.838], [-2.007, 4.013, 2.838], [0.0, 4.013, 4.257], [-4.013, 4.013, 4.257], [-8.027, 4.013, 4.257], [0.006, 6.012, 5.714], [-4.045, 6.027, 5.685], [0.014, 2.004, 5.656], [-1.941, 2.004, 7.102], [1.973, 2.032, 7.128], [-2.049, 5.974, 7.114], [-6.013, 3.994, 8.49], [1.971, 4.052, 8.575], [-1.978, 3.97, 8.592], [-4.051, 3.37, 9.843], [-3.98, 7.881, 9.928], [0.042, 4.826, 10.02], [0.141, 2.118, 11.052], [-5.438, 4.988, 11.494], [-2.968, 6.015, 11.496], [-1.887, 3.744, 11.505], [1.818, 5.134, 11.981], [-4.48, 2.379, 12.323], [-4.117, 7.91, 12.656], [1.29, 2.708, 13.366], [-5.873, 4.054, 13.894], [-0.91, 4.336, 13.911], [-3.453, 5.328, 14.119], [-2.147, 2.09, 14.408], [3.124, 3.705, 15.049], [-4.491, 2.615, 15.446], [0.732, 4.018, 15.846], [-5.867, 5.516, 15.884], [-1.796, 4.261, 16.455], [-2.956, 7.035, 16.544], [-0.357, 1.673, 16.636], [-4.182, 4.622, 17.589], [2.526, 3.345, 17.742], [-2.876, 1.981, 17.616], [-6.711, 4.88, 18.533], [-0.056, 3.579, 18.518], [-1.382, 6.179, 18.372], [-3.69, 6.561, 19.655], [-1.06, 1.258, 19.663], [-2.407, 3.915, 19.619], [-5.004, 4.155, 20.481], [1.7, 2.827, 20.516], [0.316, 5.513, 20.472], [-7.322, 4.537, 21.669], [-0.647, 3.234, 21.646], [-1.972, 5.912, 21.73]]}, "structure_relaxed_in_r2scan": {"lattice_angstrom": [[4.013, 4.013, 0.0], [-8.027, 4.013, 0.0], [3.933, -1.785, 36.325]], "species": ["Ti", "Ti", "Ti", "Ti", "Ti", "Ti", "Pd", "Pd", "Pd", "Ti", "Ti", "Ti", "Ge", "Ge", "Ti", "Ge", "Ge", "Ge", "Ge", "Ge", "Ge", "Ge", "Ge", "Ge", "Ge", "Ge", "Ge", "Ge", "Ge", "Ge", "Ge", "Ge", "Ge", "Ge", "Ge", "Ge", "Ge", "Ge", "Ge", "Ge", "Ge", "Ge", "Ge", "Ge", "Ge", "Ge", "Ge", "Ge", "Ge", "Ge", "Ge", "Ge", "Ge", "Ge", "Ge", "Ge", "Ge", "Ge", "Ti", "Ge", "Ti", "Ge", "Ti", "Ti", "Ti", "Ge", "Ge", "Ti", "Ti", "Ge", "Pd", "Pd", "Pd", "Ti", "Ti", "Ti", "Ti", "Ti", "Ti", "Pd", "Pd", "Pd", "Ti", "Ti", "Ti", "Ti", "Ti", "Ti", "Pd", "Pd", "Pd"], "cartesian_positions_angstrom": [[-1.78, 6.551, -13.899], [0.897, 1.219, -13.865], [-0.403, 3.876, -13.866], [-4.209, 6.899, -12.755], [-2.84, 4.234, -12.751], [-1.518, 1.581, -12.732], [-5.495, 4.349, -12.059], [-0.126, 5.791, -12.022], [1.22, 2.983, -11.958], [-2.433, 6.153, -10.762], [-0.907, 3.714, -10.707], [0.253, 0.69, -10.6], [-5.018, 6.151, -10.206], [-2.348, 1.636, -10.167], [-3.845, 3.758, -9.949], [2.052, 3.792, -8.583], [-6.113, 3.452, -8.467], [-1.977, 4.837, -8.438], [-4.006, 4.023, -7.127], [-0.001, 4.037, -7.149], [3.995, 4.033, -7.047], [-4.044, 6.015, -5.671], [-0.011, 2.044, -5.678], [0.048, 6.032, -5.689], [-2.007, 2.007, -4.257], [-2.007, 6.02, -4.257], [-6.02, 6.02, -4.257], [-2.007, 4.013, -2.838], [-6.02, 4.013, -2.838], [2.007, 4.013, -2.838], [0.0, 0.0, -1.419], [0.0, 4.013, -1.419], [-4.013, 4.013, -1.419], [0.0, 2.007, 0.0], [0.0, 6.02, 0.0], [-4.013, 6.02, 0.0], [-2.007, 6.02, 1.419], [2.007, 2.007, 1.419], [-2.007, 2.007, 1.419], [-6.02, 4.013, 2.838], [2.007, 4.013, 2.838], [-2.007, 4.013, 2.838], [0.0, 4.013, 4.257], [-4.013, 4.013, 4.257], [-8.027, 4.013, 4.257], [0.015, 6.016, 5.702], [-4.031, 6.031, 5.676], [0.02, 2.003, 5.649], [-1.934, 2.018, 7.089], [1.986, 2.047, 7.115], [-2.032, 5.983, 7.095], [-6.004, 4.009, 8.467], [1.951, 4.069, 8.561], [-1.983, 3.989, 8.565], [-4.026, 3.363, 9.827], [-3.978, 7.904, 9.91], [0.017, 4.828, 10.0], [0.125, 2.083, 11.065], [-5.479, 4.943, 11.476], [-2.948, 6.051, 11.457], [-1.898, 3.768, 11.517], [1.828, 5.135, 11.975], [-4.397, 2.447, 12.31], [-4.168, 7.87, 12.682], [1.175, 2.647, 13.398], [-5.914, 4.026, 13.886], [-0.918, 4.365, 13.925], [-3.483, 5.275, 14.121], [-2.17, 2.097, 14.414], [3.024, 3.645, 15.038], [-4.459, 2.713, 15.497], [0.696, 4.05, 15.882], [-5.829, 5.427, 15.916], [-1.806, 4.269, 16.477], [-2.985, 7.01, 16.541], [-0.347, 1.655, 16.563], [-4.163, 4.63, 17.63], [2.535, 3.34, 17.722], [-2.855, 1.982, 17.63], [-6.707, 4.886, 18.554], [-0.039, 3.556, 18.537], [-1.375, 6.197, 18.391], [-3.694, 6.57, 19.63], [-1.049, 1.254, 19.636], [-2.394, 3.912, 19.615], [-4.993, 4.167, 20.481], [1.711, 2.838, 20.505], [0.349, 5.515, 20.48], [-7.325, 4.538, 21.602], [-0.66, 3.213, 21.594], [-1.957, 5.912, 21.669]]}}, {"contact_face": "(001)", "contact_strains_percent": [6.9, -6.0], "area_angstrom2": 96.6, "formula": "Ge108Pd30Ti61", "electron_barrier_eV": 0.49, "hole_barrier_eV": 0.16, "interface_energy_J_per_m2": 0.13, "rough_electron_barriers_at_the_semiconductors_upper_and_lower_faces_from_the_field_in_its_middle_eV": [0.38, 0.6], "depth_of_the_deepest_atom_whose_bonding_differs_from_the_bulks_angstrom": 4.3, "k_mesh": [4, 4, 1], "largest_force_eV_per_angstrom": 0.071, "relaxation_settled": true, "thickest_mixed_layer_angstrom": 3.3, "contact_atoms": 91, "contact_atoms_over_3.6_angstrom_from_the_semiconductors": 45, "structure_from_the_learned_potential": {"lattice_angstrom": [[4.013, 8.027, 0.0], [-8.027, 8.027, 0.0], [-2.953, 6.918, 39.461]], "species": ["Ti", "Ti", "Ti", "Ti", "Ti", "Ti", "Ti", "Ti", "Ti", "Ti", "Pd", "Pd", "Pd", "Pd", "Pd", "Pd", "Pd", "Pd", "Pd", "Pd", "Ge", "Ge", "Ge", "Ti", "Ti", "Ti", "Ti", "Ti", "Ti", "Ti", "Ge", "Ge", "Ge", "Ti", "Ge", "Ti", "Ge", "Ge", "Ge", "Ge", "Ge", "Ge", "Ge", "Ge", "Ge", "Ge", "Ge", "Ge", "Ge", "Ge", "Ge", "Ge", "Ge", "Ge", "Ge", "Ge", "Ge", "Ge", "Ge", "Ge", "Ge", "Ge", "Ge", "Ge", "Ge", "Ge", "Ge", "Ge", "Ge", "Ge", "Ge", "Ge", "Ge", "Ge", "Ge", "Ge", "Ge", "Ge", "Ge", "Ge", "Ge", "Ge", "Ge", "Ge", "Ge", "Ge", "Ge", "Ge", "Ge", "Ge", "Ge", "Ge", "Ge", "Ge", "Ge", "Ge", "Ge", "Ge", "Ge", "Ge", "Ge", "Ge", "Ge", "Ge", "Ge", "Ge", "Ge", "Ge", "Ge", "Ge", "Ge", "Ge", "Ge", "Ge", "Ge", "Ge", "Ge", "Ge", "Ge", "Ge", "Ge", "Ge", "Ge", "Ge", "Ge", "Ge", "Ti", "Ge", "Ti", "Ti", "Ge", "Ge", "Ti", "Ge", "Ge", "Ge", "Ti", "Ge", "Ti", "Ge", "Ti", "Ti", "Ti", "Ti", "Ti", "Ti", "Ge", "Ge", "Ge", "Pd", "Pd", "Pd", "Pd", "Pd", "Pd", "Pd", "Pd", "Pd", "Pd", "Ti", "Ti", "Ti", "Ti", "Ti", "Ti", "Ti", "Ti", "Ti", "Ti", "Ti", "Ti", "Ti", "Ti", "Ti", "Ti", "Ti", "Ti", "Ti", "Ti", "Pd", "Pd", "Pd", "Pd", "Pd", "Pd", "Pd", "Pd", "Pd", "Pd", "Ti", "Ti", "Ti", "Ti", "Ti", "Ti", "Ti", "Ti", "Ti", "Ti"], "cartesian_positions_angstrom": [[-0.831, 2.505, -15.548], [0.367, 9.661, -15.55], [-2.483, 8.853, -15.552], [-6.048, 11.328, -15.52], [-3.21, 12.041, -15.48], [-5.298, 8.112, -15.509], [1.172, 6.502, -15.401], [-1.648, 5.69, -15.367], [-4.442, 4.839, -15.35], [-4.067, 15.351, -15.363], [-7.017, 9.461, -14.0], [-5.035, 13.128, -13.945], [0.198, 4.434, -13.892], [-1.474, 10.587, -13.917], [-2.533, 3.472, -13.92], [-0.637, 7.778, -13.949], [-4.318, 10.002, -13.9], [2.114, 8.734, -13.876], [-3.543, 7.061, -13.946], [-2.265, 14.146, -13.794], [-3.212, 11.91, -12.551], [-0.556, 12.512, -12.484], [-3.958, 15.689, -12.343], [-1.954, 5.629, -12.292], [1.66, 6.587, -12.273], [-0.561, 2.323, -12.102], [-2.64, 8.811, -12.172], [0.356, 9.978, -11.952], [-5.752, 8.736, -11.632], [-5.668, 11.836, -11.472], [0.087, 4.703, -11.325], [-0.494, 7.613, -11.42], [-4.145, 6.737, -11.221], [-2.604, 13.899, -10.826], [2.888, 6.01, -9.97], [-3.913, 4.166, -10.002], [-3.939, 10.255, -10.488], [-1.496, 9.984, -9.957], [2.11, 10.01, -9.883], [0.92, 2.071, -9.851], [-1.995, 6.017, -9.71], [-6.166, 7.822, -8.896], [-6.021, 12.044, -8.606], [-2.138, 12.272, -8.691], [2.075, 7.924, -8.558], [-1.932, 8.101, -8.393], [-1.996, 3.93, -8.262], [-4.136, 8.055, -7.264], [-7.961, 8.011, -7.152], [-4.03, 11.969, -7.124], [0.09, 4.067, -7.02], [-0.138, 12.087, -7.062], [0.092, 7.992, -7.06], [0.022, 1.98, -5.689], [0.007, 6.046, -5.615], [-0.006, 10.031, -5.686], [-4.029, 6.104, -5.709], [-4.022, 9.98, -5.702], [-4.006, 14.025, -5.713], [-6.02, 6.02, -4.257], [-6.02, 10.033, -4.257], [2.007, 6.02, -4.257], [-2.007, 2.007, -4.257], [-2.007, 6.02, -4.257], [-2.007, 10.033, -4.257], [-6.02, 8.027, -2.838], [-6.02, 12.04, -2.838], [2.007, 8.027, -2.838], [-2.007, 4.013, -2.838], [-2.007, 8.027, -2.838], [-2.007, 12.04, -2.838], [-4.013, 4.013, -1.419], [-4.013, 8.027, -1.419], [-4.013, 12.04, -1.419], [-8.027, 8.027, -1.419], [0.0, 4.013, -1.419], [0.0, 8.027, -1.419], [-4.013, 6.02, 0.0], [-4.013, 10.033, 0.0], [-4.013, 14.047, 0.0], [0.0, 2.007, 0.0], [0.0, 6.02, 0.0], [0.0, 10.033, 0.0], [-2.007, 2.007, 1.419], [-2.007, 6.02, 1.419], [-2.007, 10.033, 1.419], [-6.02, 6.02, 1.419], [-6.02, 10.033, 1.419], [2.007, 6.02, 1.419], [-2.007, 4.013, 2.838], [-2.007, 8.027, 2.838], [-2.007, 12.04, 2.838], [-6.02, 8.027, 2.838], [-6.02, 12.04, 2.838], [2.007, 8.027, 2.838], [-8.027, 8.027, 4.257], [0.0, 4.013, 4.257], [0.0, 8.027, 4.257], [-4.013, 4.013, 4.257], [-4.013, 8.027, 4.257], [-4.013, 12.04, 4.257], [0.012, 1.995, 5.71], [0.026, 6.02, 5.66], [0.025, 10.033, 5.704], [-4.036, 6.021, 5.712], [-4.045, 10.029, 5.672], [-4.02, 14.055, 5.658], [2.026, 6.02, 7.084], [-1.964, 5.95, 7.083], [-2.031, 10.025, 7.071], [-1.986, 2.06, 7.183], [-2.079, 14.099, 7.141], [-6.014, 9.934, 7.155], [-2.161, 7.982, 8.442], [-6.022, 12.007, 8.45], [1.899, 8.032, 8.532], [-1.951, 12.038, 8.466], [-1.837, 4.041, 8.689], [-6.215, 8.0, 8.754], [-4.045, 7.156, 9.826], [-3.988, 4.605, 9.805], [-0.198, 7.93, 9.818], [-3.966, 12.006, 9.804], [0.241, 4.43, 10.174], [3.343, 8.294, 10.511], [-3.912, 9.756, 11.119], [1.336, 6.604, 11.358], [-3.862, 14.138, 11.376], [-6.274, 8.425, 11.436], [-2.02, 3.417, 11.875], [0.591, 9.172, 11.937], [0.568, 2.677, 11.932], [-1.914, 8.32, 12.005], [-0.995, 5.78, 12.187], [-4.398, 4.4, 12.235], [-4.292, 7.084, 12.332], [-5.136, 11.946, 12.138], [-2.662, 11.139, 12.926], [-1.152, 0.926, 13.176], [2.503, 6.31, 13.609], [-2.282, 13.732, 13.481], [0.056, 7.318, 13.898], [-2.79, 5.788, 13.944], [-0.43, 10.362, 13.984], [-3.97, 9.124, 13.919], [0.461, 4.355, 13.929], [-6.642, 8.625, 14.151], [-1.949, 3.182, 14.512], [-4.677, 12.244, 14.656], [-1.962, 8.208, 15.327], [-2.638, 11.111, 15.618], [-5.623, 10.314, 15.836], [-4.794, 7.205, 15.597], [-3.708, 14.696, 15.588], [-0.347, 1.646, 15.803], [0.925, 8.928, 15.826], [-4.022, 4.313, 15.849], [-1.144, 5.255, 15.934], [1.546, 5.928, 15.944], [-1.87, 13.397, 17.232], [-3.722, 9.259, 17.303], [-0.946, 10.11, 17.306], [0.626, 3.746, 17.265], [-6.581, 8.45, 17.34], [-2.182, 3.015, 17.314], [-3.025, 6.322, 17.344], [-0.231, 7.146, 17.407], [2.646, 7.799, 17.439], [-4.597, 12.544, 17.322], [-4.801, 7.353, 19.115], [-2.783, 11.357, 18.975], [-5.603, 10.546, 18.987], [-3.585, 14.556, 19.083], [1.621, 5.759, 19.023], [-1.184, 5.003, 19.013], [-0.372, 1.778, 19.053], [0.838, 9.042, 19.124], [-1.996, 8.226, 19.204], [-4.015, 4.2, 18.977], [-3.823, 9.498, 20.696], [-1.772, 13.306, 20.657], [-4.599, 12.532, 20.604], [-6.61, 8.598, 20.676], [2.635, 7.721, 20.675], [-0.166, 6.897, 20.687], [0.612, 3.799, 20.623], [-2.197, 3.08, 20.656], [-0.998, 10.334, 20.692], [-2.969, 6.077, 20.673], [-4.777, 7.35, 22.24], [-2.811, 11.453, 22.314], [-5.635, 10.64, 22.287], [-3.582, 14.54, 22.266], [1.625, 5.708, 22.302], [-1.172, 4.953, 22.356], [-0.396, 1.781, 22.248], [0.806, 8.996, 22.199], [-1.999, 8.179, 22.24], [-3.972, 4.203, 22.34]]}, "structure_relaxed_in_r2scan": {"lattice_angstrom": [[4.013, 8.027, 0.0], [-8.027, 8.027, 0.0], [-2.965, 6.962, 39.459]], "species": ["Ti", "Ti", "Ti", "Ti", "Ti", "Ti", "Ti", "Ti", "Ti", "Ti", "Pd", "Pd", "Pd", "Pd", "Pd", "Pd", "Pd", "Pd", "Pd", "Pd", "Ge", "Ge", "Ge", "Ti", "Ti", "Ti", "Ti", "Ti", "Ti", "Ti", "Ge", "Ge", "Ge", "Ti", "Ge", "Ti", "Ge", "Ge", "Ge", "Ge", "Ge", "Ge", "Ge", "Ge", "Ge", "Ge", "Ge", "Ge", "Ge", "Ge", "Ge", "Ge", "Ge", "Ge", "Ge", "Ge", "Ge", "Ge", "Ge", "Ge", "Ge", "Ge", "Ge", "Ge", "Ge", "Ge", "Ge", "Ge", "Ge", "Ge", "Ge", "Ge", "Ge", "Ge", "Ge", "Ge", "Ge", "Ge", "Ge", "Ge", "Ge", "Ge", "Ge", "Ge", "Ge", "Ge", "Ge", "Ge", "Ge", "Ge", "Ge", "Ge", "Ge", "Ge", "Ge", "Ge", "Ge", "Ge", "Ge", "Ge", "Ge", "Ge", "Ge", "Ge", "Ge", "Ge", "Ge", "Ge", "Ge", "Ge", "Ge", "Ge", "Ge", "Ge", "Ge", "Ge", "Ge", "Ge", "Ge", "Ge", "Ge", "Ge", "Ge", "Ge", "Ge", "Ge", "Ti", "Ge", "Ti", "Ti", "Ge", "Ge", "Ti", "Ge", "Ge", "Ge", "Ti", "Ge", "Ti", "Ge", "Ti", "Ti", "Ti", "Ti", "Ti", "Ti", "Ge", "Ge", "Ge", "Pd", "Pd", "Pd", "Pd", "Pd", "Pd", "Pd", "Pd", "Pd", "Pd", "Ti", "Ti", "Ti", "Ti", "Ti", "Ti", "Ti", "Ti", "Ti", "Ti", "Ti", "Ti", "Ti", "Ti", "Ti", "Ti", "Ti", "Ti", "Ti", "Ti", "Pd", "Pd", "Pd", "Pd", "Pd", "Pd", "Pd", "Pd", "Pd", "Pd", "Ti", "Ti", "Ti", "Ti", "Ti", "Ti", "Ti", "Ti", "Ti", "Ti"], "cartesian_positions_angstrom": [[-0.833, 2.468, -15.565], [0.377, 9.65, -15.565], [-2.467, 8.808, -15.529], [-6.043, 11.276, -15.565], [-3.202, 12.03, -15.48], [-5.298, 8.063, -15.501], [1.184, 6.442, -15.4], [-1.633, 5.66, -15.349], [-4.425, 4.82, -15.348], [-4.08, 15.284, -15.351], [-7.014, 9.414, -14.05], [-5.025, 12.991, -13.921], [0.22, 4.349, -13.942], [-1.44, 10.596, -13.94], [-2.532, 3.429, -13.889], [-0.625, 7.753, -13.966], [-4.305, 10.011, -13.942], [2.114, 8.728, -13.888], [-3.585, 7.084, -13.892], [-2.289, 14.096, -13.814], [-3.139, 11.821, -12.473], [-0.516, 12.52, -12.454], [-3.954, 15.711, -12.329], [-1.944, 5.613, -12.31], [1.729, 6.565, -12.349], [-0.553, 2.29, -12.071], [-2.658, 8.815, -12.095], [0.331, 9.967, -11.886], [-5.741, 8.736, -11.637], [-5.576, 11.82, -11.431], [0.159, 4.679, -11.417], [-0.453, 7.567, -11.463], [-4.162, 6.739, -11.183], [-2.629, 13.941, -10.846], [2.862, 6.038, -9.943], [-3.937, 4.143, -9.951], [-3.939, 10.22, -10.332], [-1.474, 9.948, -9.893], [2.077, 10.073, -9.855], [0.953, 2.093, -9.877], [-2.052, 6.069, -9.766], [-6.186, 7.81, -8.869], [-6.015, 12.043, -8.596], [-2.184, 12.261, -8.694], [2.046, 7.974, -8.537], [-1.968, 8.073, -8.352], [-2.017, 3.98, -8.245], [-4.176, 8.058, -7.244], [-7.99, 8.034, -7.134], [-4.048, 11.994, -7.088], [0.086, 4.081, -7.026], [-0.175, 12.082, -7.056], [0.067, 7.986, -7.045], [0.015, 2.0, -5.684], [0.008, 6.044, -5.605], [-0.007, 10.039, -5.684], [-4.031, 6.093, -5.706], [-4.024, 9.988, -5.692], [-4.009, 14.047, -5.696], [-6.02, 6.02, -4.257], [-6.02, 10.033, -4.257], [2.007, 6.02, -4.257], [-2.007, 2.007, -4.257], [-2.007, 6.02, -4.257], [-2.007, 10.033, -4.257], [-6.02, 8.027, -2.838], [-6.02, 12.04, -2.838], [2.007, 8.027, -2.838], [-2.007, 4.013, -2.838], [-2.007, 8.027, -2.838], [-2.007, 12.04, -2.838], [-4.013, 4.013, -1.419], [-4.013, 8.027, -1.419], [-4.013, 12.04, -1.419], [-8.027, 8.027, -1.419], [0.0, 4.013, -1.419], [0.0, 8.027, -1.419], [-4.013, 6.02, 0.0], [-4.013, 10.033, 0.0], [-4.013, 14.047, 0.0], [0.0, 2.007, 0.0], [0.0, 6.02, 0.0], [0.0, 10.033, 0.0], [-2.007, 2.007, 1.419], [-2.007, 6.02, 1.419], [-2.007, 10.033, 1.419], [-6.02, 6.02, 1.419], [-6.02, 10.033, 1.419], [2.007, 6.02, 1.419], [-2.007, 4.013, 2.838], [-2.007, 8.027, 2.838], [-2.007, 12.04, 2.838], [-6.02, 8.027, 2.838], [-6.02, 12.04, 2.838], [2.007, 8.027, 2.838], [-8.027, 8.027, 4.257], [0.0, 4.013, 4.257], [0.0, 8.027, 4.257], [-4.013, 4.013, 4.257], [-4.013, 8.027, 4.257], [-4.013, 12.04, 4.257], [0.014, 1.992, 5.704], [0.034, 6.021, 5.674], [0.027, 10.03, 5.695], [-4.016, 6.017, 5.706], [-4.033, 10.034, 5.659], [-4.004, 14.052, 5.652], [2.049, 5.997, 7.086], [-1.957, 5.962, 7.106], [-2.025, 10.052, 7.057], [-1.986, 2.071, 7.168], [-2.047, 14.085, 7.114], [-6.0, 9.911, 7.125], [-2.194, 8.024, 8.428], [-5.982, 11.962, 8.434], [1.917, 8.03, 8.502], [-1.896, 12.048, 8.47], [-1.825, 4.041, 8.71], [-6.165, 7.968, 8.705], [-4.028, 7.211, 9.874], [-3.971, 4.669, 9.843], [-0.2, 7.942, 9.756], [-3.923, 11.98, 9.773], [0.315, 4.446, 10.167], [3.344, 8.341, 10.505], [-3.977, 9.807, 11.129], [1.32, 6.659, 11.325], [-3.898, 14.143, 11.315], [-6.258, 8.417, 11.376], [-1.986, 3.429, 11.759], [0.547, 9.2, 11.852], [0.571, 2.665, 11.947], [-1.96, 8.296, 11.915], [-1.065, 5.799, 12.071], [-4.348, 4.411, 12.29], [-4.352, 7.092, 12.449], [-5.173, 12.006, 12.055], [-2.647, 11.246, 12.901], [-1.198, 0.947, 13.136], [2.473, 6.36, 13.594], [-2.397, 13.766, 13.444], [-0.013, 7.328, 13.819], [-2.741, 5.782, 13.962], [-0.447, 10.308, 13.952], [-3.957, 9.232, 13.891], [0.41, 4.422, 13.844], [-6.669, 8.587, 14.117], [-1.962, 3.179, 14.444], [-4.735, 12.262, 14.596], [-1.973, 8.234, 15.303], [-2.642, 11.129, 15.59], [-5.632, 10.299, 15.798], [-4.78, 7.286, 15.609], [-3.712, 14.694, 15.654], [-0.37, 1.658, 15.794], [0.896, 8.92, 15.802], [-4.032, 4.319, 15.802], [-1.138, 5.243, 15.934], [1.553, 5.915, 15.923], [-1.844, 13.412, 17.211], [-3.72, 9.271, 17.284], [-0.97, 10.136, 17.292], [0.622, 3.744, 17.263], [-6.586, 8.462, 17.306], [-2.204, 3.012, 17.282], [-3.014, 6.305, 17.336], [-0.248, 7.15, 17.37], [2.626, 7.823, 17.398], [-4.585, 12.527, 17.274], [-4.806, 7.371, 19.07], [-2.789, 11.374, 18.967], [-5.598, 10.539, 18.977], [-3.584, 14.566, 19.034], [1.624, 5.757, 18.986], [-1.19, 4.989, 18.996], [-0.377, 1.768, 19.034], [0.824, 9.04, 19.1], [-1.996, 8.225, 19.182], [-4.022, 4.193, 18.956], [-3.828, 9.481, 20.679], [-1.784, 13.344, 20.639], [-4.611, 12.57, 20.594], [-6.611, 8.573, 20.659], [2.643, 7.698, 20.65], [-0.156, 6.874, 20.663], [0.605, 3.813, 20.61], [-2.201, 3.077, 20.64], [-1.007, 10.333, 20.676], [-2.972, 6.069, 20.643], [-4.775, 7.353, 22.257], [-2.823, 11.465, 22.294], [-5.638, 10.653, 22.269], [-3.584, 14.554, 22.28], [1.623, 5.722, 22.308], [-1.181, 4.963, 22.34], [-0.393, 1.787, 22.245], [0.819, 8.988, 22.204], [-2.003, 8.151, 22.23], [-3.981, 4.212, 22.313]]}}, {"contact_face": "(001)", "contact_strains_percent": [-3.5, -3.5], "area_angstrom2": 80.5, "formula": "Ge85Pd22Ti46", "electron_barrier_eV": 0.48, "hole_barrier_eV": 0.17, "interface_energy_J_per_m2": 0.35, "rough_electron_barriers_at_the_semiconductors_upper_and_lower_faces_from_the_field_in_its_middle_eV": [0.6, 0.36], "depth_of_the_deepest_atom_whose_bonding_differs_from_the_bulks_angstrom": 4.2, "k_mesh": [4, 4, 1], "largest_force_eV_per_angstrom": 0.07, "relaxation_settled": true, "thickest_mixed_layer_angstrom": 2.9, "contact_atoms": 68, "contact_atoms_over_3.6_angstrom_from_the_semiconductors": 30, "structure_from_the_learned_potential": {"lattice_angstrom": [[4.013, 8.027, 0.0], [-8.027, 4.013, 0.0], [-3.152, 0.472, 37.046]], "species": ["Pd", "Pd", "Pd", "Pd", "Pd", "Pd", "Pd", "Pd", "Pd", "Ge", "Ge", "Ge", "Ti", "Ti", "Ti", "Ti", "Ti", "Ti", "Ge", "Ti", "Ge", "Ge", "Ge", "Ge", "Ti", "Ti", "Ge", "Ge", "Ge", "Ge", "Ge", "Ge", "Ge", "Ge", "Ge", "Ge", "Ge", "Ge", "Ge", "Ge", "Ge", "Ge", "Ge", "Ge", "Ge", "Ge", "Ge", "Ge", "Ge", "Ge", "Ge", "Ge", "Ge", "Ge", "Ge", "Ge", "Ge", "Ge", "Ge", "Ge", "Ge", "Ge", "Ge", "Ge", "Ge", "Ge", "Ge", "Ge", "Ge", "Ge", "Ge", "Ge", "Ge", "Ge", "Ge", "Ge", "Ge", "Ge", "Ge", "Ge", "Ge", "Ge", "Ge", "Ge", "Ge", "Ge", "Ge", "Ge", "Ge", "Ge", "Ge", "Ge", "Ge", "Ge", "Ge", "Ge", "Ge", "Pd", "Ti", "Ge", "Pd", "Ge", "Ge", "Ge", "Pd", "Ge", "Ge", "Pd", "Ti", "Ti", "Ti", "Ti", "Ti", "Ti", "Ti", "Ti", "Ti", "Ti", "Ti", "Ti", "Ti", "Ti", "Ti", "Ti", "Ti", "Ti", "Pd", "Pd", "Pd", "Pd", "Pd", "Pd", "Pd", "Pd", "Pd", "Ti", "Ti", "Ti", "Ti", "Ti", "Ti", "Ti", "Ti", "Ti", "Ti", "Ti", "Ti", "Ti", "Ti", "Ti", "Ti", "Ti", "Ti"], "cartesian_positions_angstrom": [[-2.474, 4.175, -14.597], [-5.063, 5.497, -14.516], [2.898, 8.039, -14.209], [-3.654, 8.074, -14.329], [-2.568, 10.695, -14.306], [0.281, 9.305, -14.383], [-1.133, 6.812, -14.236], [1.545, 5.357, -14.054], [0.279, 2.617, -14.011], [-0.761, 4.723, -12.831], [-4.426, 3.444, -12.99], [-5.448, 7.335, -12.702], [-1.598, 8.954, -12.498], [-2.072, 2.371, -12.444], [-3.25, 5.89, -12.369], [-4.346, 9.793, -12.229], [-6.7, 4.688, -12.421], [0.519, 6.991, -12.036], [2.904, 8.146, -11.72], [0.825, 3.954, -10.989], [-2.307, 10.096, -10.223], [0.23, 9.116, -10.57], [-1.707, 6.14, -10.278], [-5.567, 5.857, -10.412], [-3.951, 3.671, -10.412], [-3.97, 7.992, -10.179], [2.189, 6.071, -10.079], [-1.336, 2.316, -9.97], [-6.012, 4.042, -8.623], [-1.976, 8.022, -8.551], [2.103, 8.141, -8.649], [1.886, 3.964, -8.564], [-1.97, 4.241, -8.544], [-4.053, 7.986, -7.136], [-4.008, 3.986, -7.137], [0.077, 8.069, -7.148], [4.043, 8.03, -7.126], [-0.038, 4.057, -7.026], [0.007, 10.038, -5.684], [-4.031, 5.988, -5.701], [-4.009, 10.022, -5.71], [0.007, 1.997, -5.675], [0.011, 6.084, -5.667], [2.007, 6.02, -4.257], [-2.007, 2.007, -4.257], [-2.007, 6.02, -4.257], [-2.007, 10.033, -4.257], [-6.02, 6.02, -4.257], [2.007, 8.027, -2.838], [-2.007, 4.013, -2.838], [-2.007, 8.027, -2.838], [-6.02, 4.013, -2.838], [-6.02, 8.027, -2.838], [-4.013, 8.027, -1.419], [0.0, 0.0, -1.419], [0.0, 4.013, -1.419], [0.0, 8.027, -1.419], [-4.013, 4.013, -1.419], [-4.013, 10.033, 0.0], [0.0, 2.007, 0.0], [0.0, 6.02, 0.0], [0.0, 10.033, 0.0], [-4.013, 6.02, 0.0], [-2.007, 6.02, 1.419], [-2.007, 10.033, 1.419], [-6.02, 6.02, 1.419], [2.007, 6.02, 1.419], [-2.007, 2.007, 1.419], [-2.007, 8.027, 2.838], [-6.02, 4.013, 2.838], [-6.02, 8.027, 2.838], [2.007, 8.027, 2.838], [-2.007, 4.013, 2.838], [0.0, 4.013, 4.257], [0.0, 8.027, 4.257], [-4.013, 4.013, 4.257], [-4.013, 8.027, 4.257], [0.0, 0.0, 4.257], [-0.028, 6.032, 5.68], [0.034, 10.029, 5.682], [-4.057, 6.004, 5.728], [-4.076, 10.041, 5.66], [0.11, 1.998, 5.68], [-2.048, 10.083, 7.014], [-1.891, 1.935, 7.047], [-2.03, 5.981, 7.113], [1.944, 6.012, 7.128], [-6.009, 5.97, 7.285], [-2.153, 8.072, 8.39], [-1.984, 3.924, 8.483], [2.223, 7.996, 8.592], [1.908, 4.063, 8.63], [-6.229, 3.878, 8.728], [-0.131, 8.656, 9.589], [-3.989, 3.263, 9.72], [-4.035, 8.602, 9.906], [-0.128, 4.07, 10.128], [-4.042, 11.331, 10.34], [-2.056, 1.309, 10.898], [0.322, 1.953, 11.651], [-5.482, 4.511, 11.709], [-4.142, 7.099, 11.897], [-2.819, 9.894, 12.087], [-0.376, 8.339, 12.079], [-1.604, 5.852, 12.044], [-3.019, 3.524, 12.037], [2.3, 7.057, 12.275], [1.111, 4.588, 12.204], [-7.554, 3.999, 13.59], [-2.312, 1.278, 13.693], [-0.901, 3.808, 13.725], [-2.28, 7.85, 13.866], [-4.929, 2.604, 13.79], [-6.147, 6.521, 13.765], [-3.618, 5.275, 13.862], [-4.828, 9.108, 13.817], [0.329, 6.47, 13.896], [-0.218, 1.848, 15.651], [-5.641, 4.562, 15.715], [-2.902, 3.2, 15.683], [2.491, 7.252, 15.494], [-2.93, 9.977, 15.65], [-0.226, 8.585, 15.655], [1.113, 4.474, 15.655], [-4.275, 7.21, 15.818], [-1.589, 5.812, 15.738], [-2.226, 1.16, 17.385], [-7.628, 3.875, 17.541], [-4.932, 2.528, 17.401], [0.49, 6.569, 17.272], [-4.912, 9.301, 17.421], [-2.207, 7.94, 17.35], [-0.903, 3.814, 17.476], [-6.3, 6.522, 17.57], [-3.603, 5.16, 17.478], [-0.299, 1.849, 19.254], [-5.585, 4.493, 19.247], [-2.934, 3.144, 19.163], [2.367, 7.223, 19.223], [-2.871, 9.86, 19.218], [-0.235, 8.528, 19.206], [1.08, 4.605, 19.146], [-4.202, 7.238, 19.136], [-1.542, 5.908, 19.099], [-2.313, 1.202, 21.121], [-7.638, 3.826, 21.028], [-4.853, 2.5, 21.12], [0.355, 6.515, 21.114], [-4.918, 9.202, 20.998], [-2.221, 7.799, 21.091], [-0.956, 3.922, 20.996], [-6.225, 6.624, 20.892], [-3.521, 5.21, 20.979]]}, "structure_relaxed_in_r2scan": {"lattice_angstrom": [[4.013, 8.027, 0.0], [-8.027, 4.013, 0.0], [-3.113, 0.494, 37.027]], "species": ["Pd", "Pd", "Pd", "Pd", "Pd", "Pd", "Pd", "Pd", "Pd", "Ge", "Ge", "Ge", "Ti", "Ti", "Ti", "Ti", "Ti", "Ti", "Ge", "Ti", "Ge", "Ge", "Ge", "Ge", "Ti", "Ti", "Ge", "Ge", "Ge", "Ge", "Ge", "Ge", "Ge", "Ge", "Ge", "Ge", "Ge", "Ge", "Ge", "Ge", "Ge", "Ge", "Ge", "Ge", "Ge", "Ge", "Ge", "Ge", "Ge", "Ge", "Ge", "Ge", "Ge", "Ge", "Ge", "Ge", "Ge", "Ge", "Ge", "Ge", "Ge", "Ge", "Ge", "Ge", "Ge", "Ge", "Ge", "Ge", "Ge", "Ge", "Ge", "Ge", "Ge", "Ge", "Ge", "Ge", "Ge", "Ge", "Ge", "Ge", "Ge", "Ge", "Ge", "Ge", "Ge", "Ge", "Ge", "Ge", "Ge", "Ge", "Ge", "Ge", "Ge", "Ge", "Ge", "Ge", "Ge", "Pd", "Ti", "Ge", "Pd", "Ge", "Ge", "Ge", "Pd", "Ge", "Ge", "Pd", "Ti", "Ti", "Ti", "Ti", "Ti", "Ti", "Ti", "Ti", "Ti", "Ti", "Ti", "Ti", "Ti", "Ti", "Ti", "Ti", "Ti", "Ti", "Pd", "Pd", "Pd", "Pd", "Pd", "Pd", "Pd", "Pd", "Pd", "Ti", "Ti", "Ti", "Ti", "Ti", "Ti", "Ti", "Ti", "Ti", "Ti", "Ti", "Ti", "Ti", "Ti", "Ti", "Ti", "Ti", "Ti"], "cartesian_positions_angstrom": [[-2.499, 4.08, -14.61], [-5.117, 5.449, -14.511], [2.836, 8.042, -14.394], [-3.675, 8.05, -14.271], [-2.607, 10.697, -14.388], [0.236, 9.36, -14.443], [-1.177, 6.788, -14.178], [1.487, 5.394, -14.158], [0.221, 2.584, -14.069], [-0.816, 4.661, -12.75], [-4.479, 3.438, -12.959], [-5.556, 7.316, -12.777], [-1.666, 9.022, -12.549], [-2.163, 2.392, -12.38], [-3.328, 5.808, -12.297], [-4.385, 9.744, -12.146], [-6.766, 4.511, -12.305], [0.384, 6.872, -11.899], [2.766, 8.098, -11.932], [0.831, 3.85, -10.943], [-2.423, 10.136, -10.279], [0.104, 9.084, -10.617], [-1.799, 6.094, -10.226], [-5.512, 5.807, -10.459], [-3.906, 3.624, -10.308], [-4.066, 7.971, -10.075], [2.111, 6.055, -10.028], [-1.266, 2.27, -9.951], [-6.012, 4.004, -8.629], [-1.942, 8.047, -8.601], [2.098, 8.149, -8.64], [1.858, 3.979, -8.468], [-1.924, 4.2, -8.517], [-4.037, 8.01, -7.144], [-4.003, 3.992, -7.134], [0.077, 8.083, -7.149], [4.027, 8.04, -7.12], [-0.053, 4.079, -6.959], [0.009, 10.043, -5.682], [-4.028, 6.013, -5.71], [-3.998, 10.028, -5.705], [0.007, 1.997, -5.662], [0.008, 6.114, -5.644], [2.007, 6.02, -4.257], [-2.007, 2.007, -4.257], [-2.007, 6.02, -4.257], [-2.007, 10.033, -4.257], [-6.02, 6.02, -4.257], [2.007, 8.027, -2.838], [-2.007, 4.013, -2.838], [-2.007, 8.027, -2.838], [-6.02, 4.013, -2.838], [-6.02, 8.027, -2.838], [-4.013, 8.027, -1.419], [0.0, 0.0, -1.419], [0.0, 4.013, -1.419], [0.0, 8.027, -1.419], [-4.013, 4.013, -1.419], [-4.013, 10.033, 0.0], [0.0, 2.007, 0.0], [0.0, 6.02, 0.0], [0.0, 10.033, 0.0], [-4.013, 6.02, 0.0], [-2.007, 6.02, 1.419], [-2.007, 10.033, 1.419], [-6.02, 6.02, 1.419], [2.007, 6.02, 1.419], [-2.007, 2.007, 1.419], [-2.007, 8.027, 2.838], [-6.02, 4.013, 2.838], [-6.02, 8.027, 2.838], [2.007, 8.027, 2.838], [-2.007, 4.013, 2.838], [0.0, 4.013, 4.257], [0.0, 8.027, 4.257], [-4.013, 4.013, 4.257], [-4.013, 8.027, 4.257], [0.0, 0.0, 4.257], [-0.026, 6.031, 5.669], [0.033, 10.031, 5.695], [-4.057, 6.006, 5.718], [-4.058, 10.047, 5.665], [0.104, 2.0, 5.678], [-2.039, 10.11, 7.045], [-1.885, 1.932, 7.06], [-2.027, 5.995, 7.097], [1.948, 6.026, 7.104], [-6.002, 5.968, 7.277], [-2.157, 8.076, 8.396], [-1.978, 3.946, 8.483], [2.222, 7.979, 8.588], [1.915, 4.079, 8.594], [-6.216, 3.909, 8.774], [-0.119, 8.622, 9.584], [-3.962, 3.211, 9.708], [-4.049, 8.582, 9.906], [-0.107, 4.114, 10.115], [-4.061, 11.328, 10.348], [-2.074, 1.294, 10.907], [0.308, 2.019, 11.621], [-5.499, 4.548, 11.596], [-4.125, 7.03, 11.836], [-2.868, 9.845, 12.092], [-0.378, 8.324, 12.072], [-1.596, 5.837, 12.02], [-2.969, 3.568, 11.993], [2.306, 7.035, 12.226], [1.073, 4.572, 12.239], [-7.562, 4.057, 13.483], [-2.259, 1.28, 13.62], [-0.91, 3.786, 13.72], [-2.324, 7.837, 13.844], [-4.929, 2.646, 13.699], [-6.132, 6.517, 13.749], [-3.634, 5.263, 13.865], [-4.866, 9.107, 13.817], [0.338, 6.463, 13.847], [-0.219, 1.818, 15.584], [-5.658, 4.523, 15.643], [-2.928, 3.17, 15.614], [2.493, 7.261, 15.436], [-2.92, 9.994, 15.554], [-0.229, 8.601, 15.553], [1.098, 4.479, 15.604], [-4.283, 7.207, 15.775], [-1.586, 5.822, 15.677], [-2.244, 1.153, 17.392], [-7.633, 3.863, 17.535], [-4.937, 2.514, 17.427], [0.469, 6.579, 17.185], [-4.924, 9.292, 17.332], [-2.2, 7.932, 17.256], [-0.911, 3.824, 17.383], [-6.305, 6.522, 17.512], [-3.592, 5.17, 17.384], [-0.284, 1.863, 19.22], [-5.587, 4.519, 19.198], [-2.912, 3.177, 19.122], [2.362, 7.197, 19.221], [-2.906, 9.843, 19.195], [-0.253, 8.491, 19.218], [1.068, 4.593, 19.134], [-4.214, 7.229, 19.106], [-1.549, 5.903, 19.113], [-2.294, 1.215, 21.035], [-7.634, 3.837, 20.958], [-4.876, 2.509, 20.995], [0.366, 6.493, 21.086], [-4.923, 9.181, 20.978], [-2.271, 7.817, 21.054], [-0.951, 3.91, 20.991], [-6.23, 6.605, 20.893], [-3.543, 5.207, 20.965]]}}], "notes_on_the_results": {"notes": ["in all of its cells the two crystals have mixed, so the interface isn't abrupt: the barrier there is that of the mixed layer found, and not of the contact's own crystal and face, and the interface energy includes the heat of that reaction, as far as this thin cell and short search let it go", "the search could add or remove atoms at the chemical potentials given, as if from a reservoir, and the interface energy includes what that gained; had the two crystals been their only source, with pure elements left over, the same cells would give 0.37 J/m², or less if those elements reacted in turn"]}, "run_times": ["structure search with the learned potential PET-MAD, 5 runs (91 to 199 atoms): 474 to 997 s each on 16 vCPUs (AMD EPYC).", "r²SCAN relaxation in our DFT code, 3 runs (91 to 153 atoms): 103 to 400 s each on 16 vCPUs (AMD EPYC).", "r²SCAN single point in our DFT code (138 atoms): 398 s on 60 vCPUs (AMD EPYC).", "r²SCAN single point in our DFT code (91 atoms): 439 s on 16 vCPUs (Intel Xeon).", "r²SCAN relaxation in our DFT code (199 atoms): 238 s on 60 vCPUs (Intel Xeon).", "r²SCAN single point in our DFT code, 2 runs (153 to 199 atoms): 220 to 306 s each on 60 vCPUs (AMD EPYC, Intel Xeon)."]}